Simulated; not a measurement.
{"material": "amorphous HfO₂ on GaN", "family": "amorphous insulators on GaN and silicon carbide", "design": {"channel": "GaN", "host": "Hf", "guest": null, "share": 0.5, "nitrogen": 0}, "what": "one periodic stack of amorphous HfO₂ and GaN(0001), with two interfaces", "formula": "Ga120Hf35H18N120O79", "method": "Quenched from the melt with the learned potential PET-MAD, and partly relaxed in r²SCAN with the channel's inner planes held. The barriers use this stack's line-up, HSE06 edges for the channel, and dielectric-dependent PBE0 edges for the vibrating glass. The channel is two mirrored halves, whose backs are capped with hydrogen and face each other across a gap.", "check_against_measurements": {"summary": "Barriers for holes were compared with 18 photoemission values from three groups, mostly of simple oxides on GaN. A change of insulator within one group's values was 0.63 eV off, against 1.03 eV for predicting no change, but among the metal oxides alone it was hardly better than predicting no change. Barriers for electrons failed the same check (1.6 eV off, no better than no change), and oxynitrides, the interface's own dipole and the other properties are unchecked.", "properties": {"barrier for holes": {"bar": "missed, with an error in a change of 0.63 eV, where 0.5 was allowed and predicting no change gives 1.03", "least_change_taken_as_resolved": "0.65 eV"}}, "failed": {"barrier for electrons": "an error in a change of 1.63 eV, against a bar of 0.50 and 1.60 for predicting no change"}}, "caveats": ["The hybrid's gaps of these glasses can miss those of real films by about 2 eV either way. Silica's is 9.9 eV against a measured 8.9 (Afanas'ev and Stesmans, 2000), and MgO's barriers on GaN are 2.3 eV for holes and 0.1 for electrons, against a measured 1.2 and 2.8 (Supardan and colleagues, 2019)."], "caution": "Some of these results are doubtful; see the notes after them.", "against_photoemission": "In this design's mean, the barrier for holes is 0.26 eV above the median of 2 series of measurements (whose values span 1.3 eV).", "quench_ps": 13.8, "barriers_ev": {"electrons": 2.17, "holes": 0.911}, "r2scan_gap_at_one_k_point_ev": 2.427, "largest_force_left_ev_angstrom": 0.118, "structure_from_learned_potential": {"lattice_angstrom": [[9.567, 5.524, 0.0], [-9.567, 5.524, 0.0], [0.0, 0.0, 43.984]], "sites_fractional": [["Ga", 0.9974, 0.5026, 0.6403], ["Ga", 0.1657, 0.8357, 0.6362], ["Ga", 0.9941, 0.0032, 0.6374], ["Ga", 0.1578, 0.3387, 0.6367], ["Ga", 0.331, 0.6656, 0.641], ["Ga", 0.3233, 0.1677, 0.6371], ["Ga", 0.5014, 0.5006, 0.6387], ["Ga", 0.658, 0.8332, 0.636], ["Ga", 0.4888, 0.0051, 0.636], ["Ga", 0.6627, 0.3326, 0.6336], ["Ga", 0.8298, 0.6653, 0.6373], ["Ga", 0.8194, 0.1631, 0.6374], ["N", 0.166, 0.6661, 0.6244], ["N", 0.3232, 0.0031, 0.6211], ["N", 0.1581, 0.1711, 0.6228], ["N", 0.3328, 0.5013, 0.6245], ["N", 0.4899, 0.8347, 0.6242], ["N", 0.4924, 0.3322, 0.623], ["N", 0.6647, 0.6682, 0.6229], ["N", 0.8266, 0.9995, 0.6228], ["N", 0.6583, 0.1641, 0.6209], ["N", 0.834, 0.5015, 0.6225], ["N", 0.9961, 0.8359, 0.6241], ["N", 0.9879, 0.3332, 0.6239], ["Ga", 0.167, 0.666, 0.5795], ["Ga", 0.3322, 0.0006, 0.5778], ["Ga", 0.1656, 0.1672, 0.5786], ["Ga", 0.3339, 0.5007, 0.5795], ["Ga", 0.4977, 0.833, 0.5792], ["Ga", 0.4983, 0.3332, 0.5786], ["Ga", 0.6666, 0.6665, 0.5787], ["Ga", 0.8328, 0.0002, 0.5786], ["Ga", 0.666, 0.1659, 0.5776], ["Ga", 0.8349, 0.5007, 0.5785], ["Ga", 0.9995, 0.8338, 0.579], ["Ga", 0.9978, 0.3335, 0.5791], ["N", 0.0, 0.5, 0.5643], ["N", 0.1667, 0.8333, 0.5643], ["N", 0.0, 0.0, 0.5643], ["N", 0.1667, 0.3333, 0.5643], ["N", 0.3333, 0.6667, 0.5643], ["N", 0.3333, 0.1667, 0.5643], ["N", 0.5, 0.5, 0.5643], ["N", 0.6667, 0.8333, 0.5643], ["N", 0.5, 0.0, 0.5643], ["N", 0.6667, 0.3333, 0.5643], ["N", 0.8333, 0.6667, 0.5643], ["N", 0.8333, 0.1667, 0.5643], ["Ga", 0.0, 0.5, 0.5198], ["Ga", 0.1667, 0.8333, 0.5198], ["Ga", 0.0, 0.0, 0.5198], ["Ga", 0.1667, 0.3333, 0.5198], ["Ga", 0.3333, 0.6667, 0.5198], ["Ga", 0.3333, 0.1667, 0.5198], ["Ga", 0.5, 0.5, 0.5198], ["Ga", 0.6667, 0.8333, 0.5198], ["Ga", 0.5, 0.0, 0.5198], ["Ga", 0.6667, 0.3333, 0.5198], ["Ga", 0.8333, 0.6667, 0.5198], ["Ga", 0.8333, 0.1667, 0.5198], ["N", 0.1667, 0.6667, 0.5053], ["N", 0.3333, 1.0, 0.5053], ["N", 0.1667, 0.1667, 0.5053], ["N", 0.3333, 0.5, 0.5053], ["N", 0.5, 0.8333, 0.5053], ["N", 0.5, 0.3333, 0.5053], ["N", 0.6667, 0.6667, 0.5053], ["N", 0.8333, 1.0, 0.5053], ["N", 0.6667, 0.1667, 0.5053], ["N", 0.8333, 0.5, 0.5053], ["N", 0.0, 0.8333, 0.5053], ["N", 1.0, 0.3333, 0.5053], ["Ga", 0.1667, 0.6667, 0.4608], ["Ga", 0.3333, 1.0, 0.4608], ["Ga", 0.1667, 0.1667, 0.4608], ["Ga", 0.3333, 0.5, 0.4608], ["Ga", 0.5, 0.8333, 0.4608], ["Ga", 0.5, 0.3333, 0.4608], ["Ga", 0.6667, 0.6667, 0.4608], ["Ga", 0.8333, 1.0, 0.4608], ["Ga", 0.6667, 0.1667, 0.4608], ["Ga", 0.8333, 0.5, 0.4608], ["Ga", 0.0, 0.8333, 0.4608], ["Ga", 1.0, 0.3333, 0.4608], ["N", 0.0, 0.5, 0.4462], ["N", 0.1667, 0.8333, 0.4462], ["N", 0.0, 0.0, 0.4462], ["N", 0.1667, 0.3333, 0.4462], ["N", 0.3333, 0.6667, 0.4462], ["N", 0.3333, 0.1667, 0.4462], ["N", 0.5, 0.5, 0.4462], ["N", 0.6667, 0.8333, 0.4462], ["N", 0.5, 0.0, 0.4462], ["N", 0.6667, 0.3333, 0.4462], ["N", 0.8333, 0.6667, 0.4462], ["N", 0.8333, 0.1667, 0.4462], ["Ga", 0.0, 0.5, 0.4017], ["Ga", 0.1667, 0.8333, 0.4017], ["Ga", 0.0, 0.0, 0.4017], ["Ga", 0.1667, 0.3333, 0.4017], ["Ga", 0.3333, 0.6667, 0.4017], ["Ga", 0.3333, 0.1667, 0.4017], ["Ga", 0.5, 0.5, 0.4017], ["Ga", 0.6667, 0.8333, 0.4017], ["Ga", 0.5, 0.0, 0.4017], ["Ga", 0.6667, 0.3333, 0.4017], ["Ga", 0.8333, 0.6667, 0.4017], ["Ga", 0.8333, 0.1667, 0.4017], ["N", 0.1667, 0.6667, 0.3872], ["N", 0.3333, 1.0, 0.3872], ["N", 0.1667, 0.1667, 0.3872], ["N", 0.3333, 0.5, 0.3872], ["N", 0.5, 0.8333, 0.3872], ["N", 0.5, 0.3333, 0.3872], ["N", 0.6667, 0.6667, 0.3872], ["N", 0.8333, 1.0, 0.3872], ["N", 0.6667, 0.1667, 0.3872], ["N", 0.8333, 0.5, 0.3872], ["N", 0.0, 0.8333, 0.3872], ["N", 1.0, 0.3333, 0.3872], ["H", 0.3333, 1.0, 0.364], ["H", 0.1667, 0.1667, 0.364], ["H", 0.3333, 0.5, 0.364], ["H", 0.5, 0.8333, 0.364], ["H", 0.6667, 0.6667, 0.364], ["H", 0.6667, 0.1667, 0.364], ["H", 0.8333, 0.5, 0.364], ["H", 0.0, 0.8333, 0.364], ["H", 1.0, 0.3333, 0.364], ["Ga", 0.0055, 0.499, 0.9999], ["Ga", 0.174, 0.8338, 0.0004], ["Ga", 0.01, 0.0019, 0.9997], ["Ga", 0.1731, 0.3351, 0.0015], ["Ga", 0.3392, 0.6658, 0.0021], ["Ga", 0.3434, 0.1656, 1.0], ["Ga", 0.5047, 0.4968, 0.0057], ["Ga", 0.6732, 0.8346, 0.999], ["Ga", 0.5053, 0.9944, 0.9996], ["Ga", 0.6714, 0.3292, 0.0028], ["Ga", 0.8378, 0.6662, 0.0009], ["Ga", 0.8434, 0.1676, 0.9996], ["N", 0.17, 0.6659, 0.0146], ["N", 0.34, 0.9975, 0.0149], ["N", 0.1752, 0.1676, 0.014], ["N", 0.3376, 0.4984, 0.0169], ["N", 0.5076, 0.8324, 0.0152], ["N", 0.5051, 0.3283, 0.0167], ["N", 0.673, 0.6689, 0.0152], ["N", 0.8427, 0.0015, 0.0143], ["N", 0.674, 0.1629, 0.0143], ["N", 0.8386, 0.4985, 0.0149], ["N", 0.0052, 0.8338, 0.0142], ["N", 0.0053, 0.3346, 0.0151], ["Ga", 0.1668, 0.6665, 0.0591], ["Ga", 0.3344, 0.9996, 0.059], ["Ga", 0.1678, 0.1667, 0.0588], ["Ga", 0.3331, 0.4998, 0.0603], ["Ga", 0.5016, 0.8337, 0.0591], ["Ga", 0.5, 0.3315, 0.0603], ["Ga", 0.6683, 0.6685, 0.0595], ["Ga", 0.8346, 0.0003, 0.0587], ["Ga", 0.6676, 0.1654, 0.0589], ["Ga", 0.8344, 0.5, 0.0593], ["Ga", 0.0008, 0.8338, 0.0589], ["Ga", 0.0002, 0.3335, 0.0592], ["N", 0.0, 0.5, 0.0736], ["N", 0.1667, 0.8333, 0.0736], ["N", 0.0, 0.0, 0.0736], ["N", 0.1667, 0.3333, 0.0736], ["N", 0.3333, 0.6667, 0.0736], ["N", 0.3333, 0.1667, 0.0736], ["N", 0.5, 0.5, 0.0736], ["N", 0.6667, 0.8333, 0.0736], ["N", 0.5, 0.0, 0.0736], ["N", 0.6667, 0.3333, 0.0736], ["N", 0.8333, 0.6667, 0.0736], ["N", 0.8333, 0.1667, 0.0736], ["Ga", 0.0, 0.5, 0.1181], ["Ga", 0.1667, 0.8333, 0.1181], ["Ga", 0.0, 0.0, 0.1181], ["Ga", 0.1667, 0.3333, 0.1181], ["Ga", 0.3333, 0.6667, 0.1181], ["Ga", 0.3333, 0.1667, 0.1181], ["Ga", 0.5, 0.5, 0.1181], ["Ga", 0.6667, 0.8333, 0.1181], ["Ga", 0.5, 0.0, 0.1181], ["Ga", 0.6667, 0.3333, 0.1181], ["Ga", 0.8333, 0.6667, 0.1181], ["Ga", 0.8333, 0.1667, 0.1181], ["N", 0.1667, 0.6667, 0.1326], ["N", 0.3333, 1.0, 0.1326], ["N", 0.1667, 0.1667, 0.1326], ["N", 0.3333, 0.5, 0.1326], ["N", 0.5, 0.8333, 0.1326], ["N", 0.5, 0.3333, 0.1326], ["N", 0.6667, 0.6667, 0.1326], ["N", 0.8333, 1.0, 0.1326], ["N", 0.6667, 0.1667, 0.1326], ["N", 0.8333, 0.5, 0.1326], ["N", 0.0, 0.8333, 0.1326], ["N", 1.0, 0.3333, 0.1326], ["Ga", 0.1667, 0.6667, 0.1771], ["Ga", 0.3333, 1.0, 0.1771], ["Ga", 0.1667, 0.1667, 0.1771], ["Ga", 0.3333, 0.5, 0.1771], ["Ga", 0.5, 0.8333, 0.1771], ["Ga", 0.5, 0.3333, 0.1771], ["Ga", 0.6667, 0.6667, 0.1771], ["Ga", 0.8333, 1.0, 0.1771], ["Ga", 0.6667, 0.1667, 0.1771], ["Ga", 0.8333, 0.5, 0.1771], ["Ga", 0.0, 0.8333, 0.1771], ["Ga", 1.0, 0.3333, 0.1771], ["N", 0.0, 0.5, 0.1917], ["N", 0.1667, 0.8333, 0.1917], ["N", 0.0, 0.0, 0.1917], ["N", 0.1667, 0.3333, 0.1917], ["N", 0.3333, 0.6667, 0.1917], ["N", 0.3333, 0.1667, 0.1917], ["N", 0.5, 0.5, 0.1917], ["N", 0.6667, 0.8333, 0.1917], ["N", 0.5, 0.0, 0.1917], ["N", 0.6667, 0.3333, 0.1917], ["N", 0.8333, 0.6667, 0.1917], ["N", 0.8333, 0.1667, 0.1917], ["Ga", 0.0, 0.5, 0.2362], ["Ga", 0.1667, 0.8333, 0.2362], ["Ga", 0.0, 0.0, 0.2362], ["Ga", 0.1667, 0.3333, 0.2362], ["Ga", 0.3333, 0.6667, 0.2362], ["Ga", 0.3333, 0.1667, 0.2362], ["Ga", 0.5, 0.5, 0.2362], ["Ga", 0.6667, 0.8333, 0.2362], ["Ga", 0.5, 0.0, 0.2362], ["Ga", 0.6667, 0.3333, 0.2362], ["Ga", 0.8333, 0.6667, 0.2362], ["Ga", 0.8333, 0.1667, 0.2362], ["N", 0.1667, 0.6667, 0.2507], ["N", 0.3333, 1.0, 0.2507], ["N", 0.1667, 0.1667, 0.2507], ["N", 0.3333, 0.5, 0.2507], ["N", 0.5, 0.8333, 0.2507], ["N", 0.5, 0.3333, 0.2507], ["N", 0.6667, 0.6667, 0.2507], ["N", 0.8333, 1.0, 0.2507], ["N", 0.6667, 0.1667, 0.2507], ["N", 0.8333, 0.5, 0.2507], ["N", 0.0, 0.8333, 0.2507], ["N", 1.0, 0.3333, 0.2507], ["H", 0.3333, 1.0, 0.2739], ["H", 0.1667, 0.1667, 0.2739], ["H", 0.3333, 0.5, 0.2739], ["H", 0.5, 0.8333, 0.2739], ["H", 0.6667, 0.6667, 0.2739], ["H", 0.6667, 0.1667, 0.2739], ["H", 0.8333, 0.5, 0.2739], ["H", 0.0, 0.8333, 0.2739], ["H", 1.0, 0.3333, 0.2739], ["O", 0.6568, 0.608, 0.7979], ["Hf", 0.1327, 0.5822, 0.8522], ["Hf", 0.6783, 0.4663, 0.7061], ["O", 0.1646, 0.8337, 0.958], ["Hf", 0.8487, 0.2534, 0.7547], ["O", 0.7275, 0.1612, 0.9067], ["O", 0.3531, 0.1432, 0.9586], ["O", 0.4516, 0.7392, 0.7402], ["O", 0.8414, 0.6027, 0.7343], ["O", 0.0599, 0.4181, 0.7569], ["O", 0.4384, 0.6816, 0.9081], ["O", 0.9745, 0.7482, 0.7802], ["O", 0.467, 0.1025, 0.8386], ["O", 0.8886, 0.1814, 0.9578], ["O", 0.9801, 0.0297, 0.6797], ["O", 0.3302, 0.425, 0.7881], ["Hf", 0.3772, 0.5237, 0.9382], ["O", 0.2599, 0.9988, 0.788], ["Hf", 0.2037, 0.0181, 0.9305], ["O", 0.573, 0.5356, 0.7378], ["Hf", 0.4226, 0.2049, 0.8699], ["O", 0.7275, 0.7979, 0.7265], ["O", 0.5067, 0.2752, 0.7216], ["Hf", 0.0332, 0.3506, 0.9305], ["Hf", 0.096, 0.9807, 0.7686], ["O", 0.2716, 0.1566, 0.6786], ["O", 0.5055, 0.478, 0.9643], ["Hf", 0.7742, 0.4778, 0.8685], ["Hf", 0.9599, 0.8166, 0.8662], ["O", 0.5228, 0.9953, 0.9582], ["O", 0.3323, 0.7797, 0.8556], ["Hf", 0.5507, 0.8635, 0.8327], ["O", 0.576, 0.3131, 0.9019], ["O", 0.764, 0.3079, 0.8463], ["Hf", 0.1741, 0.2867, 0.8728], ["O", 0.8879, 0.9174, 0.7704], ["Hf", 0.1185, 0.3395, 0.8026], ["O", 0.5867, 0.3892, 0.8441], ["Hf", 0.6647, 0.485, 0.9373], ["O", 0.6604, 0.8907, 0.7924], ["Hf", 0.4055, 0.3449, 0.7515], ["O", 0.2456, 0.1652, 0.8978], ["O", 0.3885, 0.0214, 0.9057], ["O", 0.222, 0.4216, 0.907], ["Hf", 0.1756, 0.5173, 0.7124], ["O", 0.9941, 0.4049, 0.8839], ["Hf", 0.3819, 0.8219, 0.8996], ["O", 0.9675, 0.6301, 0.857], ["Hf", 0.8437, 0.2026, 0.8685], ["O", 0.6711, 0.3285, 0.6746], ["O", 0.2813, 0.4058, 0.725], ["Hf", 0.7779, 0.7068, 0.7638], ["O", 0.5003, 0.3268, 0.789], ["O", 0.5738, 0.8902, 0.8799], ["O", 0.4279, 0.8789, 0.8011], ["O", 0.1852, 0.3641, 0.96], ["Hf", 0.485, 0.4806, 0.8198], ["O", 0.5324, 0.6741, 0.8431], ["O", 0.6578, 0.3192, 0.9602], ["O", 0.0387, 0.8397, 0.9098], ["Hf", 0.8732, 0.0214, 0.8076], ["Hf", 0.6239, 0.7247, 0.8857], ["O", 0.8356, 0.6407, 0.9592], ["Hf", 0.5737, 0.1514, 0.9309], ["O", 0.7147, 0.863, 0.9584], ["O", 0.0114, 0.4979, 0.9565], ["O", 0.9632, 0.1624, 0.7279], ["O", 0.2297, 0.4608, 0.844], ["Hf", 0.1381, 0.2076, 0.7043], ["O", 0.0941, 0.1415, 0.7922], ["Hf", 0.5284, 0.6668, 0.7085], ["O", 0.1784, 0.8456, 0.6784], ["Hf", 0.8042, 0.9861, 0.7041], ["O", 0.7395, 0.0389, 0.8398], ["O", 0.8173, 0.4193, 0.7844], ["O", 0.4574, 0.0483, 0.6751], ["O", 0.173, 0.6755, 0.9033], ["O", 0.7587, 0.1187, 0.6778], ["Hf", 0.2946, 0.0196, 0.7064], ["O", 0.6422, 0.142, 0.7786], ["O", 0.3539, 0.6591, 0.9616], ["O", 0.6993, 0.0532, 0.7325], ["Hf", 0.5296, 0.9236, 0.7616], ["O", 0.9831, 0.1747, 0.903], ["Hf", 0.0243, 0.6685, 0.9315], ["O", 0.641, 0.8286, 0.6779], ["O", 0.8197, 0.8786, 0.8971], ["O", 0.5577, 0.5488, 0.911], ["O", 0.3412, 0.6386, 0.6841], ["O", 0.7505, 0.6484, 0.8679], ["Hf", 0.641, 0.2782, 0.8066], ["O", 0.0352, 0.015, 0.9556], ["O", 0.7725, 0.3356, 0.7248], ["O", 0.3334, 0.2987, 0.8476], ["Hf", 0.6187, 0.159, 0.7044], ["O", 0.0976, 0.894, 0.7265], ["O", 0.4394, 0.0062, 0.7321], ["Hf", 0.0181, 0.5854, 0.7802], ["O", 0.014, 0.206, 0.8432], ["O", 0.9044, 0.2096, 0.7935], ["Hf", 0.282, 0.9151, 0.824], ["O", 0.5446, 0.5187, 0.68], ["O", 0.1675, 0.9379, 0.8552], ["Hf", 0.8671, 0.0021, 0.9338], ["O", 0.1553, 0.7098, 0.8131], ["O", 0.0388, 0.5399, 0.683], ["O", 0.9089, 0.9051, 0.8352], ["O", 0.1282, 0.3513, 0.6787], ["O", 0.0366, 0.463, 0.8154], ["O", 0.8416, 0.6387, 0.6786], ["Hf", 0.0163, 0.6995, 0.7057], ["O", 0.2362, 0.1479, 0.738], ["O", 0.1249, 0.6517, 0.7366], ["O", 0.8359, 0.5198, 0.9117]]}, "structure_after_r2scan": {"lattice_angstrom": [[9.567, 5.524, 0.0], [-9.567, 5.524, 0.0], [0.0, 0.0, 43.984]], "sites_fractional": [["Ga", 0.9979, 0.5031, 0.6406], ["Ga", 0.1657, 0.8358, 0.6364], ["Ga", 0.9941, 0.0034, 0.6376], ["Ga", 0.1582, 0.339, 0.6369], ["Ga", 0.3314, 0.6659, 0.6405], ["Ga", 0.3231, 0.1676, 0.6373], ["Ga", 0.501, 0.5003, 0.6386], ["Ga", 0.6585, 0.8333, 0.6361], ["Ga", 0.4889, 0.0056, 0.6361], ["Ga", 0.6627, 0.3325, 0.6337], ["Ga", 0.8294, 0.6648, 0.6374], ["Ga", 0.8191, 0.1625, 0.6376], ["N", 0.166, 0.6665, 0.6243], ["N", 0.3228, 0.0033, 0.6211], ["N", 0.1579, 0.1713, 0.6228], ["N", 0.3327, 0.5012, 0.6243], ["N", 0.4907, 0.8356, 0.6241], ["N", 0.4924, 0.332, 0.623], ["N", 0.6645, 0.668, 0.6229], ["N", 0.8268, 0.9996, 0.6228], ["N", 0.6585, 0.1642, 0.6209], ["N", 0.8342, 0.5014, 0.6225], ["N", 0.996, 0.8359, 0.6241], ["N", 0.988, 0.3332, 0.6241], ["Ga", 0.1669, 0.666, 0.5796], ["Ga", 0.3321, 0.0006, 0.5779], ["Ga", 0.1656, 0.1673, 0.5788], ["Ga", 0.3338, 0.5006, 0.5795], ["Ga", 0.4978, 0.8332, 0.5793], ["Ga", 0.4982, 0.3331, 0.5787], ["Ga", 0.6667, 0.6666, 0.5788], ["Ga", 0.8328, 0.0002, 0.5788], ["Ga", 0.666, 0.1659, 0.5778], ["Ga", 0.835, 0.5007, 0.5787], ["Ga", 0.9994, 0.8339, 0.5793], ["Ga", 0.9977, 0.3336, 0.5794], ["N", 0.0, 0.5, 0.5643], ["N", 0.1667, 0.8333, 0.5643], ["N", 0.0, 0.0, 0.5643], ["N", 0.1667, 0.3333, 0.5643], ["N", 0.3333, 0.6667, 0.5643], ["N", 0.3333, 0.1667, 0.5643], ["N", 0.5, 0.5, 0.5643], ["N", 0.6667, 0.8333, 0.5643], ["N", 0.5, 0.0, 0.5643], ["N", 0.6667, 0.3333, 0.5643], ["N", 0.8333, 0.6667, 0.5643], ["N", 0.8333, 0.1667, 0.5643], ["Ga", 0.0, 0.5, 0.5198], ["Ga", 0.1667, 0.8333, 0.5198], ["Ga", 0.0, 0.0, 0.5198], ["Ga", 0.1667, 0.3333, 0.5198], ["Ga", 0.3333, 0.6667, 0.5198], ["Ga", 0.3333, 0.1667, 0.5198], ["Ga", 0.5, 0.5, 0.5198], ["Ga", 0.6667, 0.8333, 0.5198], ["Ga", 0.5, 0.0, 0.5198], ["Ga", 0.6667, 0.3333, 0.5198], ["Ga", 0.8333, 0.6667, 0.5198], ["Ga", 0.8333, 0.1667, 0.5198], ["N", 0.1667, 0.6667, 0.5053], ["N", 0.3333, 1.0, 0.5053], ["N", 0.1667, 0.1667, 0.5053], ["N", 0.3333, 0.5, 0.5053], ["N", 0.5, 0.8333, 0.5053], ["N", 0.5, 0.3333, 0.5053], ["N", 0.6667, 0.6667, 0.5053], ["N", 0.8333, 1.0, 0.5053], ["N", 0.6667, 0.1667, 0.5053], ["N", 0.8333, 0.5, 0.5053], ["N", 0.0, 0.8333, 0.5053], ["N", 1.0, 0.3333, 0.5053], ["Ga", 0.1667, 0.6667, 0.4608], ["Ga", 0.3333, 1.0, 0.4608], ["Ga", 0.1667, 0.1667, 0.4608], ["Ga", 0.3333, 0.5, 0.4608], ["Ga", 0.5, 0.8333, 0.4608], ["Ga", 0.5, 0.3333, 0.4608], ["Ga", 0.6667, 0.6667, 0.4608], ["Ga", 0.8333, 1.0, 0.4608], ["Ga", 0.6667, 0.1667, 0.4608], ["Ga", 0.8333, 0.5, 0.4608], ["Ga", 0.0, 0.8333, 0.4608], ["Ga", 1.0, 0.3333, 0.4608], ["N", 0.0, 0.5, 0.4462], ["N", 0.1667, 0.8333, 0.4462], ["N", 0.0, 0.0, 0.4462], ["N", 0.1667, 0.3333, 0.4462], ["N", 0.3333, 0.6667, 0.4462], ["N", 0.3333, 0.1667, 0.4462], ["N", 0.5, 0.5, 0.4462], ["N", 0.6667, 0.8333, 0.4462], ["N", 0.5, 0.0, 0.4462], ["N", 0.6667, 0.3333, 0.4462], ["N", 0.8333, 0.6667, 0.4462], ["N", 0.8333, 0.1667, 0.4462], ["Ga", 0.0, 0.5, 0.4017], ["Ga", 0.1667, 0.8333, 0.4017], ["Ga", 0.0, 0.0, 0.4017], ["Ga", 0.1667, 0.3333, 0.4017], ["Ga", 0.3333, 0.6667, 0.4017], ["Ga", 0.3333, 0.1667, 0.4017], ["Ga", 0.5, 0.5, 0.4017], ["Ga", 0.6667, 0.8333, 0.4017], ["Ga", 0.5, 0.0, 0.4017], ["Ga", 0.6667, 0.3333, 0.4017], ["Ga", 0.8333, 0.6667, 0.4017], ["Ga", 0.8333, 0.1667, 0.4017], ["N", 0.1667, 0.6667, 0.3872], ["N", 0.3333, 1.0, 0.3872], ["N", 0.1667, 0.1667, 0.3872], ["N", 0.3333, 0.5, 0.3872], ["N", 0.5, 0.8333, 0.3872], ["N", 0.5, 0.3333, 0.3872], ["N", 0.6667, 0.6667, 0.3872], ["N", 0.8333, 1.0, 0.3872], ["N", 0.6667, 0.1667, 0.3872], ["N", 0.8333, 0.5, 0.3872], ["N", 0.0, 0.8333, 0.3872], ["N", 1.0, 0.3333, 0.3872], ["H", 0.3333, 1.0, 0.364], ["H", 0.1667, 0.1667, 0.364], ["H", 0.3333, 0.5, 0.364], ["H", 0.5, 0.8333, 0.364], ["H", 0.6667, 0.6667, 0.364], ["H", 0.6667, 0.1667, 0.364], ["H", 0.8333, 0.5, 0.364], ["H", 0.0, 0.8333, 0.364], ["H", 1.0, 0.3333, 0.364], ["Ga", 0.0051, 0.4989, 0.9995], ["Ga", 0.1736, 0.8336, 0.0002], ["Ga", 0.0095, 0.0017, 0.9992], ["Ga", 0.1729, 0.3357, 0.0012], ["Ga", 0.3394, 0.6662, 0.0014], ["Ga", 0.3426, 0.1658, 0.9996], ["Ga", 0.5043, 0.497, 0.0053], ["Ga", 0.6726, 0.8348, 0.9988], ["Ga", 0.5051, 0.9951, 0.9996], ["Ga", 0.6709, 0.3291, 0.0024], ["Ga", 0.8371, 0.6661, 0.0006], ["Ga", 0.8433, 0.1676, 0.9993], ["N", 0.17, 0.6658, 0.0143], ["N", 0.3394, 0.9978, 0.0148], ["N", 0.1746, 0.1677, 0.0138], ["N", 0.3375, 0.4991, 0.0167], ["N", 0.5072, 0.8326, 0.0151], ["N", 0.5048, 0.3284, 0.0164], ["N", 0.6727, 0.669, 0.0151], ["N", 0.8428, 0.0016, 0.0141], ["N", 0.6743, 0.1635, 0.0143], ["N", 0.8383, 0.4985, 0.0147], ["N", 0.005, 0.8338, 0.014], ["N", 0.0051, 0.3348, 0.0149], ["Ga", 0.1668, 0.6665, 0.0588], ["Ga", 0.3344, 0.9997, 0.0588], ["Ga", 0.1677, 0.1667, 0.0586], ["Ga", 0.333, 0.4999, 0.0601], ["Ga", 0.5014, 0.8336, 0.0589], ["Ga", 0.5, 0.3315, 0.06], ["Ga", 0.6683, 0.6685, 0.0593], ["Ga", 0.8346, 0.0003, 0.0585], ["Ga", 0.6677, 0.1655, 0.0588], ["Ga", 0.8343, 0.5, 0.059], ["Ga", 0.0007, 0.8338, 0.0587], ["Ga", 0.0002, 0.3336, 0.059], ["N", 0.0, 0.5, 0.0736], ["N", 0.1667, 0.8333, 0.0736], ["N", 0.0, 0.0, 0.0736], ["N", 0.1667, 0.3333, 0.0736], ["N", 0.3333, 0.6667, 0.0736], ["N", 0.3333, 0.1667, 0.0736], ["N", 0.5, 0.5, 0.0736], ["N", 0.6667, 0.8333, 0.0736], ["N", 0.5, 0.0, 0.0736], ["N", 0.6667, 0.3333, 0.0736], ["N", 0.8333, 0.6667, 0.0736], ["N", 0.8333, 0.1667, 0.0736], ["Ga", 0.0, 0.5, 0.1181], ["Ga", 0.1667, 0.8333, 0.1181], ["Ga", 0.0, 0.0, 0.1181], ["Ga", 0.1667, 0.3333, 0.1181], ["Ga", 0.3333, 0.6667, 0.1181], ["Ga", 0.3333, 0.1667, 0.1181], ["Ga", 0.5, 0.5, 0.1181], ["Ga", 0.6667, 0.8333, 0.1181], ["Ga", 0.5, 0.0, 0.1181], ["Ga", 0.6667, 0.3333, 0.1181], ["Ga", 0.8333, 0.6667, 0.1181], ["Ga", 0.8333, 0.1667, 0.1181], ["N", 0.1667, 0.6667, 0.1326], ["N", 0.3333, 1.0, 0.1326], ["N", 0.1667, 0.1667, 0.1326], ["N", 0.3333, 0.5, 0.1326], ["N", 0.5, 0.8333, 0.1326], ["N", 0.5, 0.3333, 0.1326], ["N", 0.6667, 0.6667, 0.1326], ["N", 0.8333, 1.0, 0.1326], ["N", 0.6667, 0.1667, 0.1326], ["N", 0.8333, 0.5, 0.1326], ["N", 0.0, 0.8333, 0.1326], ["N", 1.0, 0.3333, 0.1326], ["Ga", 0.1667, 0.6667, 0.1771], ["Ga", 0.3333, 1.0, 0.1771], ["Ga", 0.1667, 0.1667, 0.1771], ["Ga", 0.3333, 0.5, 0.1771], ["Ga", 0.5, 0.8333, 0.1771], ["Ga", 0.5, 0.3333, 0.1771], ["Ga", 0.6667, 0.6667, 0.1771], ["Ga", 0.8333, 1.0, 0.1771], ["Ga", 0.6667, 0.1667, 0.1771], ["Ga", 0.8333, 0.5, 0.1771], ["Ga", 0.0, 0.8333, 0.1771], ["Ga", 1.0, 0.3333, 0.1771], ["N", 0.0, 0.5, 0.1917], ["N", 0.1667, 0.8333, 0.1917], ["N", 0.0, 0.0, 0.1917], ["N", 0.1667, 0.3333, 0.1917], ["N", 0.3333, 0.6667, 0.1917], ["N", 0.3333, 0.1667, 0.1917], ["N", 0.5, 0.5, 0.1917], ["N", 0.6667, 0.8333, 0.1917], ["N", 0.5, 0.0, 0.1917], ["N", 0.6667, 0.3333, 0.1917], ["N", 0.8333, 0.6667, 0.1917], ["N", 0.8333, 0.1667, 0.1917], ["Ga", 0.0, 0.5, 0.2362], ["Ga", 0.1667, 0.8333, 0.2362], ["Ga", 0.0, 0.0, 0.2362], ["Ga", 0.1667, 0.3333, 0.2362], ["Ga", 0.3333, 0.6667, 0.2362], ["Ga", 0.3333, 0.1667, 0.2362], ["Ga", 0.5, 0.5, 0.2362], ["Ga", 0.6667, 0.8333, 0.2362], ["Ga", 0.5, 0.0, 0.2362], ["Ga", 0.6667, 0.3333, 0.2362], ["Ga", 0.8333, 0.6667, 0.2362], ["Ga", 0.8333, 0.1667, 0.2362], ["N", 0.1667, 0.6667, 0.2507], ["N", 0.3333, 1.0, 0.2507], ["N", 0.1667, 0.1667, 0.2507], ["N", 0.3333, 0.5, 0.2507], ["N", 0.5, 0.8333, 0.2507], ["N", 0.5, 0.3333, 0.2507], ["N", 0.6667, 0.6667, 0.2507], ["N", 0.8333, 1.0, 0.2507], ["N", 0.6667, 0.1667, 0.2507], ["N", 0.8333, 0.5, 0.2507], ["N", 0.0, 0.8333, 0.2507], ["N", 1.0, 0.3333, 0.2507], ["H", 0.3333, 1.0, 0.2739], ["H", 0.1667, 0.1667, 0.2739], ["H", 0.3333, 0.5, 0.2739], ["H", 0.5, 0.8333, 0.2739], ["H", 0.6667, 0.6667, 0.2739], ["H", 0.6667, 0.1667, 0.2739], ["H", 0.8333, 0.5, 0.2739], ["H", 0.0, 0.8333, 0.2739], ["H", 1.0, 0.3333, 0.2739], ["O", 0.655, 0.6021, 0.7976], ["Hf", 0.1299, 0.5777, 0.8518], ["Hf", 0.6783, 0.4624, 0.7063], ["O", 0.1628, 0.8316, 0.9579], ["Hf", 0.8478, 0.2514, 0.7546], ["O", 0.7242, 0.155, 0.9062], ["O", 0.3497, 0.1431, 0.9582], ["O", 0.4377, 0.7268, 0.7393], ["O", 0.841, 0.6007, 0.734], ["O", 0.0594, 0.4175, 0.7571], ["O", 0.4337, 0.6746, 0.9067], ["O", 0.9724, 0.7445, 0.78], ["O", 0.4632, 0.098, 0.8381], ["O", 0.8869, 0.1799, 0.9575], ["O", 0.9794, 0.0312, 0.6796], ["O", 0.3285, 0.4207, 0.788], ["Hf", 0.3754, 0.5212, 0.9376], ["O", 0.259, 0.9935, 0.787], ["Hf", 0.2028, 0.0148, 0.93], ["O", 0.5735, 0.5323, 0.7376], ["Hf", 0.4205, 0.2013, 0.8694], ["O", 0.7225, 0.7954, 0.7272], ["O", 0.5019, 0.2694, 0.7211], ["Hf", 0.0312, 0.3484, 0.9301], ["Hf", 0.0945, 0.9781, 0.7687], ["O", 0.27, 0.1575, 0.6784], ["O", 0.5048, 0.478, 0.9641], ["Hf", 0.7714, 0.4732, 0.8682], ["Hf", 0.956, 0.8107, 0.8656], ["O", 0.5228, 0.9969, 0.9584], ["O", 0.3303, 0.7756, 0.855], ["Hf", 0.5479, 0.8582, 0.8318], ["O", 0.5747, 0.3107, 0.9015], ["O", 0.7615, 0.3032, 0.8458], ["Hf", 0.1709, 0.2816, 0.8726], ["O", 0.8865, 0.9147, 0.77], ["Hf", 0.1166, 0.3361, 0.8024], ["O", 0.5842, 0.3839, 0.8437], ["Hf", 0.6629, 0.4833, 0.9369], ["O", 0.6565, 0.8841, 0.7916], ["Hf", 0.4045, 0.3435, 0.7514], ["O", 0.2421, 0.1593, 0.8971], ["O", 0.3869, 0.0178, 0.9055], ["O", 0.2192, 0.4168, 0.9066], ["Hf", 0.183, 0.5253, 0.7127], ["O", 0.9893, 0.401, 0.8837], ["Hf", 0.3802, 0.8174, 0.8988], ["O", 0.9631, 0.6244, 0.8556], ["Hf", 0.84, 0.1972, 0.8679], ["O", 0.6708, 0.3263, 0.6744], ["O", 0.2834, 0.4083, 0.7248], ["Hf", 0.7765, 0.7034, 0.7639], ["O", 0.4985, 0.3227, 0.7885], ["O", 0.572, 0.8856, 0.8791], ["O", 0.4252, 0.8735, 0.8002], ["O", 0.1838, 0.3634, 0.9598], ["Hf", 0.4834, 0.4759, 0.8197], ["O", 0.5306, 0.6691, 0.8424], ["O", 0.6561, 0.3177, 0.9598], ["O", 0.0385, 0.8375, 0.909], ["Hf", 0.8699, 0.017, 0.8073], ["Hf", 0.6216, 0.7203, 0.8851], ["O", 0.8337, 0.6397, 0.9589], ["Hf", 0.5727, 0.1497, 0.9305], ["O", 0.7117, 0.8616, 0.9582], ["O", 0.0103, 0.4968, 0.9562], ["O", 0.9622, 0.1632, 0.7276], ["O", 0.225, 0.4552, 0.8438], ["Hf", 0.1379, 0.2098, 0.7045], ["O", 0.0924, 0.1379, 0.7925], ["Hf", 0.5281, 0.6634, 0.7084], ["O", 0.1773, 0.8471, 0.6784], ["Hf", 0.8037, 0.9843, 0.7047], ["O", 0.7351, 0.0359, 0.8388], ["O", 0.8147, 0.4137, 0.7838], ["O", 0.456, 0.0499, 0.6747], ["O", 0.1705, 0.6727, 0.9028], ["O", 0.7562, 0.1145, 0.6776], ["Hf", 0.2949, 0.0219, 0.7067], ["O", 0.6379, 0.1367, 0.7781], ["O", 0.3534, 0.658, 0.9608], ["O", 0.6969, 0.0494, 0.7324], ["Hf", 0.5255, 0.9154, 0.7609], ["O", 0.9799, 0.1712, 0.9027], ["Hf", 0.0225, 0.667, 0.931], ["O", 0.6435, 0.8265, 0.6779], ["O", 0.8168, 0.874, 0.8972], ["O", 0.5549, 0.5445, 0.9105], ["O", 0.3442, 0.6403, 0.6829], ["O", 0.7464, 0.6426, 0.8673], ["Hf", 0.6386, 0.2727, 0.8062], ["O", 0.0323, 0.0123, 0.9552], ["O", 0.7694, 0.3324, 0.7245], ["O", 0.3314, 0.2956, 0.8474], ["Hf", 0.6165, 0.1551, 0.7046], ["O", 0.0973, 0.8948, 0.7264], ["O", 0.4375, 0.9998, 0.7313], ["Hf", 0.016, 0.5805, 0.7801], ["O", 0.0102, 0.2013, 0.843], ["O", 0.9029, 0.2045, 0.7927], ["Hf", 0.2798, 0.9101, 0.8232], ["O", 0.5435, 0.5166, 0.6798], ["O", 0.161, 0.9308, 0.8536], ["Hf", 0.864, 0.9994, 0.9335], ["O", 0.1542, 0.7047, 0.8124], ["O", 0.0422, 0.5429, 0.6829], ["O", 0.9025, 0.9, 0.8353], ["O", 0.1313, 0.3543, 0.6786], ["O", 0.0324, 0.4572, 0.8153], ["O", 0.8412, 0.6368, 0.6784], ["Hf", 0.0162, 0.7004, 0.706], ["O", 0.2337, 0.1481, 0.738], ["O", 0.1239, 0.6523, 0.7368], ["O", 0.8348, 0.5201, 0.9113]]}, "definitions": "The barrier for holes is the channel's valence edge less the insulator's, and that for electrons is the insulator's conduction edge less the channel's. By our own rule, the glass's valence edge passes over one filled level for every 20 anions, which in oxides usually puts it 0.2 to 0.7 eV under the highest, and with nitrogen can put it further. Its conduction edge passes over up to as many empty levels that are spread over fewer than ten atoms.", "notes_on_the_results": {"known_limit": "Against 12 measured cases on GaN and SiC, ten of this method's conduction edges were within about 0.8 eV, as often high as low. MgO's was about 3 eV too low, and that of an oxide of Al and Ti 1.5 eV too high. So a change in the barrier for electrons between insulators was no better than predicting none. "}, "run_times": ["r²SCAN and HSE06 on the channel's crystal (4 atoms): 11 s on 16 vCPUs (Intel Xeon).", "melt, quench and vibrations of the glass with PET-MAD, 6 runs (99 atoms): 858 to 1,550 s each on 4 vCPUs (AMD EPYC, Intel Xeon).", "r²SCAN relaxation of the glass in the DFT code, 6 runs (99 atoms): 121 to 575 s each on 16 vCPUs (AMD EPYC, Intel Xeon).", "levels of the glass in the DFT code, once with HSE06 and twice with dielectric-dependent PBE0, 6 runs (99 atoms): 457 to 883 s each on 16 vCPUs (AMD EPYC, Intel Xeon).", "melt and quench of the insulator on the channel with PET-MAD, 10 runs (282 atoms): 801 to 1,648 s each on 16 vCPUs (AMD EPYC, Intel Xeon).", "r²SCAN relaxation of the stack in the DFT code, 10 runs (372 atoms): 366 to 898 s each on 16 vCPUs (AMD EPYC, Intel Xeon)."]}